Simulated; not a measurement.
{"formula": "C4H12Si", "space_group": "Pnma", "property": "electric field gradients and quadrupole couplings", "method": {"name": "r²SCAN+rVV10", "program": "dft", "known_error": "In our tests on 74 crystals, 83 quadrupole couplings of various elements lay typically 10% from the measured ones, and within 25% four times in five, though small ones can be far off."}, "notes": ["The gradients are for atoms at rest. Vzz is the tensor's principal value of largest size. A coupling is the size of eQVzz/h, for the isotope's tabulated quadrupole moment Q (Stone, IAEA, INDC(NDS)-0833, 2021). A site's number counts its element's sites in the structure's order.", "Our tests had no ²H. Where water or a CH₃, NH₃ or NH₄ group turns, a measured coupling is an average, and can be far smaller.", "The remaining notes are on the crystal's structure and ground state.", "In a crystal of molecules, the gap in r²SCAN+rVV10 was typically 35 to 45% narrower than by G₀W₀ in our tests."], "structure": {"cell": {"a": 12.685, "b": 7.963, "c": 6.149}, "sites": [["Si", "4c", 0.1542, 0.25, 0.1313], ["C", "4c", 0.1516, 0.25, 0.8265], ["C", "4c", 0.2952, 0.25, 0.2223], ["C", "8d", 0.0854, 0.059, 0.2382], ["H", "4c", 0.071, 0.25, 0.7633], ["H", "4c", 0.3015, 0.25, 0.3996], ["H", "8d", 0.003, 0.0576, 0.1869], ["H", "8d", 0.0864, 0.0578, 0.416], ["H", "8d", 0.1218, 0.5574, 0.1812], ["H", "8d", 0.163, 0.6398, 0.6611], ["H", "8d", 0.1918, 0.1392, 0.7621]], "relaxed_in": "r²SCAN+rVV10", "starting_structure": "a calculated one from the Materials Project"}, "values": {"sites": {"Si": {"Vzz_1e21_V_per_m2": 0.193, "asymmetry": 0.34}, "C1": {"Vzz_1e21_V_per_m2": -1.25, "asymmetry": 0.09}, "C2": {"Vzz_1e21_V_per_m2": -1.26, "asymmetry": 0.06}, "C3": {"Vzz_1e21_V_per_m2": -1.2, "asymmetry": 0.12}, "H1": {"Vzz_1e21_V_per_m2": 2.85, "asymmetry": 0.03, "Vzz_axis": "towards a neighbouring C", "isotope": "2H", "quadrupole_coupling_size_MHz": 0.197, "highest_NQR_line_MHz": 0.149}, "H2": {"Vzz_1e21_V_per_m2": 2.88, "asymmetry": 0.03, "Vzz_axis": "along c (towards a neighbouring C)", "isotope": "2H", "quadrupole_coupling_size_MHz": 0.199, "highest_NQR_line_MHz": 0.151}, "H3": {"Vzz_1e21_V_per_m2": 2.87, "asymmetry": 0.03, "Vzz_axis": "towards a neighbouring C", "isotope": "2H", "quadrupole_coupling_size_MHz": 0.198, "highest_NQR_line_MHz": 0.15}, "H4": {"Vzz_1e21_V_per_m2": 2.87, "asymmetry": 0.03, "Vzz_axis": "along c (towards a neighbouring C)", "isotope": "2H", "quadrupole_coupling_size_MHz": 0.198, "highest_NQR_line_MHz": 0.15}, "H5": {"Vzz_1e21_V_per_m2": 2.88, "asymmetry": 0.03, "Vzz_axis": "towards a neighbouring C", "isotope": "2H", "quadrupole_coupling_size_MHz": 0.199, "highest_NQR_line_MHz": 0.151}, "H6": {"Vzz_1e21_V_per_m2": 2.88, "asymmetry": 0.03, "Vzz_axis": "towards a neighbouring C", "isotope": "2H", "quadrupole_coupling_size_MHz": 0.199, "highest_NQR_line_MHz": 0.151}, "H7": {"Vzz_1e21_V_per_m2": 2.87, "asymmetry": 0.03, "Vzz_axis": "towards a neighbouring C", "isotope": "2H", "quadrupole_coupling_size_MHz": 0.199, "highest_NQR_line_MHz": 0.151}}}, "ground_state": {"method": "r²SCAN+rVV10", "program": "dft", "energy_above_hull_meV_per_atom": 32, "magnetic_order": "none"}, "run_times": {"this_property": ["r²SCAN+rVV10 single point with electric field gradients (68 atoms, 72 k-points): 13 s on 16 vCPUs (AMD EPYC)."]}}